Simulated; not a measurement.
{"guest": "Ru", "face": "NiAl(110)", "about": "Ru in place of Al, from the face inwards. That bears on whether it gathers at the face of a growing film of NiAl, or is buried in it. The face was cut from the crystal with a = 2.88 Å, with Al and Ni outermost.", "method": "Plane-wave PAW DFT in VASP 6.6.1, with its usual datasets at 450 eV. rev-vdW-DF2 made the structures, from the proposals of the learned potential PET-MAD. RPBE, BEEF-vdW and r²SCAN+rVV10 are single points on those, with all lengths scaled to each one's own lattice. The face is an ideal one, in a small cell with no other defect, and energies are electronic unless they say otherwise. The slab is Al36Ni36, 10.3 Å thick with its lowest 24 atoms held, in a cell of 0.70 nm² by 23.7 Å. Its k-mesh is 3×3 for structures and 4×4 shifted for energies, which are extrapolated from a Gaussian smearing of 0.2 eV, and have a dipole correction. The slab's runs have no spin, and each state was tested for a magnet from one start in rev-vdW-DF2. Against rev-vdW-DF2's, lengths are +1.3% in RPBE, +0.7% in BEEF-vdW, -0.7% in r²SCAN+rVV10. The guest is counted from solid Ru, and the atom that it replaces from solid Al, which needn't be in equilibrium with this compound.", "search": "One Al atom was replaced in each of 3 of its planes. At each site, PET-MAD relaxed 32 starts up to 1.5 Å off the site, and DFT the lowest one or two that stayed within 2.4 Å of it and left the other atoms on theirs. Any structure in which whole planes of the film had slid was set aside, even if lower, since these values are for the unfaulted film. The guest may be lower between the atoms, on top of the face, or where a neighbour has filled the site, none of which is sought here, and nor is any barrier.", "known_errors": ["Our check against measurements, mostly quoted ones, had only lone atoms in pure metals, with no halogen and only two on a lattice site. It added the interstitials' zero-point energies. For the deepest H's energy against the enthalpy of solution in the bulk, in 14 cases (H), rev-vdW-DF2 was off by a mean 0.11 eV (24% of their mean size), and by 21% in the changes between them, which met our mark. The first figure is 42% in RPBE, 52% in BEEF-vdW and 23% in r²SCAN+rVV10. For the face's state against the deepest, beside the enthalpy of segregation, in 15 cases (C, S, Si and H), rev-vdW-DF2 was off by a mean 0.29 eV (23% of their mean size), and by 56% in the changes between them, which missed our mark. The first figure is 25% in RPBE, 25% in BEEF-vdW and 30% in r²SCAN+rVV10. Those on a lattice site were off by 0.70 eV (50%) and 0.75 eV (79%), against measurements that we had marked beforehand as weak.", "In random samples, the differences between a case's states and tops moved by a mean 0.01 eV (1% of their mean size) and at most 0.10 eV, in 174 cases, with two more k-points each way in rev-vdW-DF2. Lone atoms' formation energies then moved by a mean 0.01 eV (1% of their mean size) and at most 0.14 eV, in 171 cases. The Bader charges' grid wasn't tested.", "Our DFT code, a second code with its own datasets, differed on the energies between states and tops by a mean 0.02 eV (1% of their mean size) and at most 0.14 eV, in 122 cases, and in r²SCAN+rVV10 by a mean 0.02 eV (1% of their mean size) and at most 0.15 eV, in 122 cases. It didn't repeat the formation energies.", "On lattice sites, a larger slab moved those differences in rev-vdW-DF2 by a mean 0.11 eV (13% of their mean size) and at most 0.53 eV, in 18 cases, and the formation energies by a mean 0.09 eV (5% of their mean size) and at most 0.59 eV, in 20 cases.", "Between the atoms, a larger slab moved those differences in rev-vdW-DF2 by a mean 0.08 eV (4% of their mean size) and at most 0.37 eV, in 9 cases, and the formation energies by a mean 0.05 eV (4% of their mean size) and at most 0.20 eV, in 9 cases.", "With three times the starts, on the same potential, 1 of 119 states and 1 of 15 tops were new or over 0.05 eV lower."], "sites": [{"site_under_the_outermost_atoms_Å": 0.0, "the_guest_lies": "in the site", "formation_energy_eV": {"rev-vdW-DF2": 2.36, "RPBE": 2.12, "BEEF-vdW": 2.14, "r²SCAN+rVV10": 2.5, "range": "0.38 eV, 17% of their mean size", "signs": "agree"}, "energy_over_that_at_4.2_Å_eV": {"rev-vdW-DF2": 0.31, "RPBE": 0.16, "BEEF-vdW": 0.15, "r²SCAN+rVV10": 0.23, "range": "0.16 eV, 75% of their mean size", "signs": "agree"}, "in_rev-vdW-DF2": {"move_off_the_site_Å": 0.08, "height_over_the_clean_face's_outermost_atoms_Å": -0.08, "nearest_neighbours_Å": {"Ni": [2.53, 2.53, 2.54, 2.54, 2.55, 2.55], "Al": [2.72, 2.72, 2.86, 2.86]}, "bader_charge_e": -0.55, "largest_move_of_a_film_atom_Å": 0.16, "it_and_its_neighbours_Å": "Ru 0.00 0.00 -0.08; Ni -2.45 0.62 -0.17; Ni 2.45 -0.62 -0.17; Ni 1.51 2.03 -0.17; Ni -1.51 -2.03 -0.17; Ni -0.47 1.34 -2.20; Ni 0.47 -1.34 -2.20; Al 0.91 -2.57 0.00; Al -0.91 2.57 0.00; Al -1.90 -0.67 -2.11; Al 1.90 0.67 -2.11"}}, {"site_under_the_outermost_atoms_Å": 2.1, "the_guest_lies": "in the site", "formation_energy_eV": {"rev-vdW-DF2": 1.9, "RPBE": 1.79, "BEEF-vdW": 1.83, "r²SCAN+rVV10": 2.1, "range": "0.31 eV, 16% of their mean size", "signs": "agree"}, "energy_over_that_at_4.2_Å_eV": {"rev-vdW-DF2": -0.15, "RPBE": -0.17, "BEEF-vdW": -0.17, "r²SCAN+rVV10": -0.16, "range": "0.02 eV, 12% of their mean size", "signs": "agree"}, "in_rev-vdW-DF2": {"move_off_the_site_Å": 0.03, "height_over_the_clean_face's_outermost_atoms_Å": -2.1, "nearest_neighbours_Å": {"Ni": [2.48, 2.48, 2.57, 2.57, 2.58, 2.58, 2.59, 2.59], "Al": [2.78, 2.78, 2.79, 2.79, 2.86, 2.86]}, "bader_charge_e": -0.67, "largest_move_of_a_film_atom_Å": 0.15, "it_and_its_neighbours_Å": "Ru 0.00 0.00 -2.10; Ni 0.52 -1.48 -0.18; Ni -0.52 1.48 -0.18; Ni -1.44 -2.13 -2.14; Ni 1.44 2.13 -2.14; Ni -2.47 0.75 -2.13; Ni 2.47 -0.75 -2.13; Ni -0.49 1.42 -4.21; Ni 0.49 -1.42 -4.21; Al -1.86 -0.65 -0.13; Al 1.86 0.65 -0.13; Al 1.85 0.65 -4.08; Al -1.85 -0.65 -4.09; Al -0.96 2.70 -2.15; Al 0.96 -2.70 -2.15"}}, {"site_under_the_outermost_atoms_Å": 4.2, "the_guest_lies": "in the site", "formation_energy_eV": {"rev-vdW-DF2": 2.05, "RPBE": 1.96, "BEEF-vdW": 1.99, "r²SCAN+rVV10": 2.27, "range": "0.31 eV, 15% of their mean size", "signs": "agree"}, "in_rev-vdW-DF2": {"move_off_the_site_Å": 0.01, "height_over_the_clean_face's_outermost_atoms_Å": -4.16, "nearest_neighbours_Å": {"Ni": [2.57, 2.57, 2.59, 2.59, 2.59, 2.59, 2.59, 2.59], "Al": [2.78, 2.78, 2.78, 2.78, 2.8, 2.8]}, "bader_charge_e": -0.77, "largest_move_of_a_film_atom_Å": 0.1, "it_and_its_neighbours_Å": "Ru 0.00 0.00 -4.16; Ni -0.50 1.42 -2.07; Ni 0.50 -1.42 -2.07; Ni -0.49 1.42 -6.26; Ni 0.49 -1.42 -6.26; Ni -2.48 0.72 -4.15; Ni 2.48 -0.72 -4.15; Ni 1.48 2.12 -4.15; Ni -1.48 -2.12 -4.15; Al -1.85 -0.65 -2.19; Al 1.85 0.65 -6.12; Al -1.85 -0.65 -6.12; Al 1.85 0.65 -2.19; Al 0.93 -2.64 -4.16; Al -0.93 2.64 -4.16"}}], "run_times": ["rev-vdW-DF2 single points on a crystal at several volumes in VASP, 3 runs (1 to 2 atoms): 364 to 381 s each on 16 vCPUs (AMD EPYC).", "RPBE single points on a crystal at several volumes in VASP, 3 runs (1 to 2 atoms): 19 to 45 s each on 16 vCPUs (AMD EPYC).", "BEEF-vdW single points on a crystal at several volumes in VASP, 3 runs (1 to 2 atoms): 347 to 385 s each on 16 vCPUs (AMD EPYC).", "r²SCAN+rVV10 single points on a crystal at several volumes in VASP, 3 runs (1 to 2 atoms): 86 to 132 s each on 16 vCPUs (AMD EPYC).", "a search with the learned potential PET-MAD, 4 runs (72 atoms): 36 to 54 s each on 16 vCPUs (AMD EPYC, Intel Xeon).", "rev-vdW-DF2 relaxation of a slab in VASP, with the learned potential PET-MAD choosing the steps, 5 runs (72 atoms): 596 to 826 s each on 16 vCPUs (AMD EPYC, Intel Xeon).", "rev-vdW-DF2 single point on a slab in VASP, with Bader's charges by critic2, 4 runs (72 atoms): 417 to 641 s each on 16 vCPUs (AMD EPYC, Intel Xeon).", "RPBE, BEEF-vdW and r²SCAN+rVV10 single points on a slab in VASP, 4 runs (72 atoms): 2,334 to 4,413 s each on 16 vCPUs (AMD EPYC, Intel Xeon).", "rev-vdW-DF2 test for spin in VASP, 4 runs (72 atoms): 1,270 to 2,211 s each on 16 vCPUs (AMD EPYC, Intel Xeon)."]}